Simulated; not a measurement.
{"formula": "YZr2Rh", "space_group": "P4mm", "property": "relaxed structure and formation energy", "method": {"name": "r²SCAN", "program": "dft", "known_error": "On alloys and other crystals with few anions or none in our tests, it missed measured formation enthalpies by 0.05 eV per atom and volumes by 1.5% on average. Its competing phases and elements may have used any of our builds. Put on one zero, their energies agreed within 0.13 meV per atom in nine of ten, but about one magnetic run in fifty ended in another state."}, "notes": ["A learned potential took the relaxation's first steps, and DFT finished it. No distortion of lower symmetry was looked for, except any that an order of spins or orbitals brings, so the crystal may be unstable against one.", "The hull is built from a list of measured and predicted phases of these elements, in the same method. Most of those were relaxed by a learned potential and then loosely by DFT, which in a few left the potential's cell as it was.", "In our tests the cohesive energies of 22 transition metals missed by 0.4 eV per atom on average, and a compound carries its elements' errors in proportion.", "The states at the Fermi level are averaged over about 0.1 eV.", "A label such as Zr1 counts that element's sites, in the structure's order.", "The formation energy is relative to hcp Y (ferromagnetic in r²SCAN, unlike the real metal; the moments lower that metal by about 40 meV per Y atom), ω-Zr (lower in r²SCAN than its usual form) and fcc Rh.", "Our list of phases has no other structure of this formula, so none was compared."], "caution": "Some of these results are doubtful; see the notes after them.", "values": {"formation_energy_eV_per_atom": -0.377, "energy_above_hull_meV_per_atom": 122, "cohesive_energy_eV_per_atom": 5.61, "band_gap_eV": 0.0, "states_at_fermi_level_per_eV_per_atom": 0.9, "unenhanced_sommerfeld_coefficient_mJ_per_K2_per_mol_of_atoms": 2.13, "density_g_per_cm3": 6.99, "volume_Å3_per_atom": 22.22, "magnetic_order": "ferromagnetic", "kind_of_order_is_decided_in_this_method": false, "net_moment_μB_per_formula_unit": 0.75, "dimensions_of_bonding": 3, "is_polar": true, "nearest_neighbours_Å": {"Zr–Rh": 2.8, "Y–Rh": 3.0, "Zr–Zr": 3.14}, "neighbours": {"Y": "4 Rh at 3.00 Å, 5 Zr (1 at 3.31 and 4 at 3.44 Å) and 4 Y at 3.37 Å", "Zr1": "4 Rh at 2.80 Å, 8 Zr (4 at 3.14 and 4 at 3.37 Å) and 1 Y at 3.31 Å", "Zr2": "8 Zr (4 at 3.14 and 4 at 3.37 Å), 4 Y at 3.44 Å and 1 Rh at 3.53 Å", "Rh": "5 Zr (4 at 2.80 and 1 at 3.53 Å), 4 Y at 3.00 Å and 4 Rh at 3.37 Å"}, "lowest_mixture_of_other_formulas": [{"formula": "YZrRh", "space_group": "Pnma", "share_of_atoms": 0.75, "formation_energy_eV_per_atom": -0.665, "structure_is_by_analogy": true}, {"formula": "Zr", "share_of_atoms": 0.25}], "energy_above_that_mixture_meV_per_atom": 122}, "structure": {"cell": {"a": 3.365, "c": 7.848}, "sites": [["Y", "1a", 0, 0, 0], ["Zr", "1a", 0, 0, 0.4218], ["Zr", "1b", 0.5, 0.5, 0.6833], ["Rh", "1b", 0.5, 0.5, 0.2333]], "relaxed_in": "r²SCAN", "before_relaxation": {"source": "a calculated one from the Alexandria database", "space_group": "P4mm", "cell": {"a": 3.386, "c": 7.778}, "sites": [["Y", "1a", 0, 0, 0], ["Zr", "1a", 0, 0, 0.4276], ["Zr", "1b", 0.5, 0.5, 0.6895], ["Rh", "1b", 0.5, 0.5, 0.2379]]}}, "notes_on_the_results": {"notes": ["The magnetic order is undecided, since the lowest states are too close to rank with confidence. DFT often gives a metal weak moments that the real one lacks, so this one's may not be real."]}, "run_times": {"relaxation_and_ground_state": ["The learned potential PET-MAD, first guess at the structure, which DFT may not use (4 atoms): 9 s on 4 vCPUs (Intel Xeon).", "r²SCAN single point, 9 runs: from 9 s (4 atoms, 384 k-points, light settings) to 70 s (8 atoms, 192 k-points, spin-polarised, light settings) on 4 vCPUs (Intel Xeon), summing to 4.9 min.", "r²SCAN single point (8 atoms, 1,176 k-points, spin-polarised): 37 s on 16 vCPUs (Intel Xeon).", "r²SCAN relaxation (4 atoms, 432 k-points, spin-polarised, 5 steps): 36 s on 4 vCPUs (Intel Xeon).", "r²SCAN relaxation, 2 runs (spin-polarised, 5 steps): 39 s (8 atoms, 1,176 k-points) and 43 s (4 atoms, 2,352 k-points) on 16 vCPUs (Intel Xeon).", "r²SCAN single point with band energies (4 atoms, 2,352 k-points, bands at 228 k-points, spin-polarised): 31 s on 16 vCPUs (Intel Xeon).", "Together these used 63 vCPU-minutes."]}}